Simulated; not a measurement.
{"formula": "Ga4Sb3As", "space_group": "I-42m", "property": "point defect", "of": {"defect": "interstitial As"}, "method": {"name": "HSE06 supercell at one k-point, with the atoms held where r²SCAN+rVV10 left them after a search in PBEsol, and corrected for its size", "program": "VASP 6.6.1, with our DFT code for the band gap and the permittivities, our DFT code for the step to the valence-band top, and pydefect 0.10.1 for the correction", "known_error": "This sort of defect wasn't checked systematically, but donors' levels deeper than 0.1 eV were 0.3 eV from measured ones on average, and anion vacancies' 0.5 eV. Any check of this hybrid's levels against measurement, here or in the notes, used r²SCAN's step from the supercell's highest filled level to the valence-band top. None was repeated with the hybrid's own step, which is used here. That step is calculated in our DFT code, and is taken to be the same in VASP."}, "notes": ["Charges from +1 to −3 were calculated, in a supercell of 48 atoms whose images lie 11.2 Å apart. There, at one mean-value k-point, away from Γ, VASP relaxed 17 defect structures with PBEsol, and then, with r²SCAN+rVV10, the best at each charge that the defect held. A relaxation stops, often at its first step in the second functional, once it is predicted to gain under 4 meV more in the first or 8 meV in the second, and that gain is counted. One that runs out of steps may have up to 50 meV left. The size correction (after Kumagai and Oba) uses a static permittivity of 14.6, from our DFT code's perturbation theory with r²SCAN. That functional gives this crystal a direct gap of only 0.52 eV, so the permittivity is a rough one, from a coarse k-mesh that avoids the points of high symmetry.", "Only its likeliest places were calculated, so a lower one may have been missed. Only the nearest neighbours are listed, so longer bonds may be left out.", "The remaining notes are on the crystal's structure and ground state.", "Without spin–orbit coupling, a narrow gap in r²SCAN+rVV10 of a compound of Sb, Te, Hg or Tl can be too wide as well as too narrow.", "With spin–orbit coupling a gap in r²SCAN+rVV10 is usually too narrow, so it needn't be nearer the real one than the gap without."], "structure": {"cell": {"a": 5.991, "c": 11.97}, "sites": [["Ga", "8i", 0.2371, 0.2371, 0.3794], ["Sb", "2a", 0, 0, 0], ["Sb", "4d", 0, 0.5, 0.25], ["As", "2b", 0, 0, 0.5]], "relaxed_in": "r²SCAN+rVV10", "starting_structure": "a calculated one from the Open Quantum Materials Database"}, "values": {"host_band_gap_eV": 0.87, "stable_charges": [1, -1], "transition_levels": [{"charges": "+1/-1", "above_valence_band_eV": 0.59, "below_conduction_band_eV": 0.29}]}, "ground_state": {"method": "r²SCAN+rVV10", "program": "our DFT code", "energy_above_hull_meV_per_atom": 15, "magnetic_order": "none"}, "notes_on_the_results": {"notes": ["VASP then ran HSE06 on three of the defect's structures and on the perfect cell, with the atoms held. Those are the states that were stable in r²SCAN or might become so, and the hybrid hasn't tested any other charge. The valence-band top is the perfect cell's highest level, moved by HSE06's own step from its k-point to the true top, and the gap of 0.9 eV is HSE06's by our DFT code. These values leave out spin–orbit coupling, which narrows the ground state's gap by 0.19 eV. The step from the perfect cell's highest filled level to the valence-band top is 0.24 eV, by two HSE06 runs in our DFT code on r²SCAN+rVV10's structures: the perfect supercell at its one k-point, and the crystal's own cell on a k-mesh. Having only one k-point shifts that level, usually downwards through the exact exchange, and counting the step from it cancels that error.", "As the Fermi level rises through the gap, the defect's charge goes from +1 to −1. (+1/−1) lies 0.59 eV above the valence-band top and 0.29 eV below the conduction-band bottom. It takes more than one electron at once (negative U), and there the charge 0 lies 0.13 eV higher.", "Counting from the valence-band top, the study from r²SCAN+rVV10's energies, in the same gap, has (+1/−1) at 0.47 eV.", "At a charge of −1, it has 2 Ga at 2.37 to 2.42 Å and 1 As at 2.42 Å, and one As atom has moved 1.4 Å away from it. At a charge of +1, it has 1 Ga at 2.35 Å and 2 Sb at 2.60 Å, and one Ga atom has moved 0.7 Å away from it."]}, "run_times": {"this_property": ["Our DFT code, r²SCAN single point, 2 runs (8 atoms): 8 s (75 k-points) and 8 s (200 k-points) on 4 vCPUs (Intel Xeon 6975P-C).", "Our DFT code, r²SCAN single point with band energies, 3 runs (8 atoms): from 7 s (147 k-points, bands at 3 k-points) to 19 s (147 k-points, bands at 70 k-points) on 4 vCPUs, summing to 34 s.", "Our DFT code, HSE06 single point with band energies (8 atoms, 75 k-points, bands at 1 k-point): 43 s on 16 vCPUs (AMD EPYC).", "Our DFT code, r²SCAN DFPT permittivity and Born charges with their ground state (8 atoms, 75 k-points): 12 min on 4 vCPUs (AMD EPYC).", "Our DFT code, r²SCAN DFPT Γ-point phonons with their ground state (8 atoms, 75 k-points): 5.8 min on 16 vCPUs (AMD EPYC).", "pydefect, finite-size charge corrections, 21 runs: 2 to 3 s each on 4 vCPUs (AMD EPYC), summing to 44 s.", "Our DFT code, HSE06 single point of the perfect supercell for the step to the valence-band top (48 atoms, 1 k-point): 10 s on 16 vCPUs (Intel Xeon).", "Our DFT code, HSE06 single point with band edges for the step to the valence-band top (8 atoms, 125 k-points): 8 s on 16 vCPUs (Intel Xeon).", "Its runs, timed or not, include those on the perfect crystal, and the semilocal search for the defect's structures."]}}